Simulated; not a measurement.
{"formula": "Zr6MnAs2", "space_group": "P-62m", "property": "relaxed structure and formation energy", "method": {"name": "r²SCAN", "program": "dft", "known_error": "On magnetic metals in our tests, it missed measured formation enthalpies by 0.08 eV per atom and volumes by 2% on average. Its competing phases and elements may have used any of our builds. Put on one zero, their energies agreed within 0.13 meV per atom in nine of ten, but about one magnetic run in fifty ended in another state."}, "notes": ["A learned potential took the relaxation's first steps, and DFT finished it. No distortion of lower symmetry was looked for, except any that an order of spins or orbitals brings, so the crystal may be unstable against one.", "The hull is built from a list of measured and predicted phases of these elements, in the same method. Most of those were relaxed by a learned potential and then loosely by DFT, which in a few left the potential's cell as it was.", "In our tests the cohesive energies of 22 transition metals missed by 0.4 eV per atom on average, and a compound carries its elements' errors in proportion.", "The states at the Fermi level are averaged over about 0.1 eV.", "A label such as Zr1 counts that element's sites, in the structure's order.", "Our list of phases has no other structure of this formula, so none was compared.", "r²SCAN can give a metal moments that are too large, or that the real one lacks, and can choose the wrong order."], "values": {"formation_energy_eV_per_atom": -0.709, "energy_above_hull_meV_per_atom": 50, "cohesive_energy_eV_per_atom": 5.5, "band_gap_eV": 0.0, "states_at_fermi_level_per_eV_per_atom": 0.61, "unenhanced_sommerfeld_coefficient_mJ_per_K2_per_mol_of_atoms": 1.43, "density_g_per_cm3": 6.98, "volume_Å3_per_atom": 19.87, "magnetic_order": "antiferromagnetic", "kind_of_order_is_decided_in_this_method": true, "net_moment_μB_per_formula_unit": 0.0, "dimensions_of_bonding": 3, "is_polar": false, "nearest_neighbours_Å": {"Zr–Mn": 2.63, "Zr–As": 2.85}, "neighbours": {"Zr1": "4 As at 2.91 Å, 1 Mn at 3.09 Å and 8 Zr (2 at 3.12, 4 at 3.27 and 2 at 3.72 Å)", "Zr2": "2 Mn at 2.63 Å, 2 As at 2.85 Å and 10 Zr (8 at 3.12 to 3.27 and 2 at 3.72 Å)", "Mn": "9 Zr (6 at 2.63 and 3 at 3.09 Å)", "As": "9 Zr (3 at 2.85 and 6 at 2.91 Å)"}, "shortest_distances_of_other_pairs_Å": {"Mn–Mn": 3.72}, "lowest_mixture_of_other_formulas": [{"formula": "Zr3As", "space_group": "P4_2/n", "share_of_atoms": 0.711, "formation_energy_eV_per_atom": -0.834, "structure_is_from": "the Materials Project"}, {"formula": "ZrMn2", "space_group": "P6_3/mmc", "share_of_atoms": 0.167, "formation_energy_eV_per_atom": -0.171, "structure_is_from": "the Materials Project"}, {"formula": "Zr7As4", "space_group": "C2/m", "share_of_atoms": 0.122, "formation_energy_eV_per_atom": -1.126, "structure_is_from": "the Materials Project"}], "energy_above_that_mixture_meV_per_atom": 50}, "structure": {"cell": {"a": 7.456, "c": 3.715}, "sites": [["Zr", "3f", 0.414, 0, 0], ["Zr", "3g", 0.7506, 0, 0.5], ["Mn", "1a", 0, 0, 0], ["As", "2d", "1/3", "2/3", 0.5]], "relaxed_in": "r²SCAN", "before_relaxation": {"source": "a calculated one from the Open Quantum Materials Database", "space_group": "P-62m", "cell": {"a": 7.533, "c": 3.59}, "sites": [["Zr", "3f", 0.4136, 0, 0], ["Zr", "3g", 0.7525, 0, 0.5], ["Mn", "1a", 0, 0, 0], ["As", "2d", "1/3", "2/3", 0.5]]}}, "notes_on_the_results": {"notes": ["Through its 4 As, Zr1 shares edges with 8 Zr, and corners with 16 Zr (Zr–As–Zr 69 to 140°). Through its 2 As, Zr2 shares edges with 2 Zr, and corners with 12 Zr (Zr–As–Zr 69 to 140°). That count leaves out Mn.", "The formation energy is relative to ω-Zr (lower in r²SCAN than its usual form), antiferromagnetic δ-Mn (lower in r²SCAN than its usual form) and black As (not its usual form).", "The relaxed crystal is itself among the listed phases, one built by analogy with a form of Zr₆CoAs₂."]}, "run_times": {"relaxation_and_ground_state": ["The learned potential PET-OMat, first guess at the structure, which DFT may not use (9 atoms): 9 s on 4 vCPUs (AMD EPYC).", "r²SCAN single point, 10 runs (9 atoms): from 14 s (63 k-points, spin-polarised) to 46 s (624 k-points, spin-polarised) on 4 vCPUs (AMD EPYC), summing to 5.1 min.", "r²SCAN single point, 8 runs (spin-polarised): from 12 s (18 atoms, 162 k-points, light settings) to 2.1 min (36 atoms, 132 k-points, light settings) on 16 vCPUs (AMD EPYC), summing to 8.8 min.", "r²SCAN relaxation, 2 runs (spin-polarised): 19 s (9 atoms, 250 k-points, 6 steps) and 35 s (18 atoms, 112 k-points, 4 steps) on 16 vCPUs (AMD EPYC).", "r²SCAN single point with band energies (18 atoms, 312 k-points, bands at 150 k-points, spin-polarised): 2.7 min on 16 vCPUs (AMD EPYC).", "Together these used 3.7 vCPU-hours."]}}